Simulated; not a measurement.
{"subject": "Diffusion of one Mo adatom on Ru(0001) under 3% of biaxial tension", "series": ["Adatoms on Ru(0001) under 3% of biaxial tension, in which the adatom changes", "Mo adatoms on Ru(0001), under strain, in which the biaxial strain changes"], "substrate": "The cell has Ru₆₄ and one adatom, in 11.11 × 11.11 Å at 60°, and is 21.9 Å high. It was cut from the hcp crystal (a = 2.697 Å in r²SCAN+rVV10, and r²SCAN+rVV10's c/a of 1.577), with close-packed rows along x, and its lowest 32 atoms are held. The clean slab was relaxed in each semilocal method, also from one random shake, which found nothing lower by over 0.02 eV. No other reconstruction was tried, whatever the real face does.", "method": {"r²SCAN+rVV10": "Plane-wave PAW in the DFT code, with a cutoff of 450 eV (the middle of a smooth one), 3 × 3 k-points centred on Γ, Gaussian smearing of 0.15 eV extrapolated to zero, and a dipole correction. Sites and saddles were run without spin, unless a test of each found a lower magnetic state. Each site and saddle is converged to 0.03 eV/Å on DFT's own forces, and each saddle's DFT curvature along its path is negative or nearly zero, unless a doubt says otherwise. Forces had an SCF tolerance of 1e-6 eV an atom, which is looser than the default. Each energy had the default, and the program's search for lower electronic states.", "PBEsol": "Converged in the same way at its own lattice constant (-0.2%), with a cutoff of 420 eV. Its points began at r²SCAN+rVV10's, and it had no search of its own for other sites or paths.", "RPBE": "Converged in the same way at its own lattice constant (+1.4%), with a cutoff of 420 eV. Its points began at r²SCAN+rVV10's, and it had no search of its own for other sites or paths.", "search": "The learned potential PET-MAD-S v1.6.0 and then PET-OMAD-S v1.0.0, corrected to this case's 14 r²SCAN+rVV10 points, proposed the structures. From 6 unlike places it found 2 sites and traced 2 paths between sites, and 1 exchange with one surface atom, of which DFT followed the lowest if it came within about 0.6 eV of the hops. Every energy here is DFT's, but which sites a saddle joins, and the stability of each point in other directions, rest on that corrected potential. An exchange that DFT didn't follow can still end far below the adatom's lowest site.", "left_out": "The energies have no zero-point or thermal part, and no spin–orbit coupling. The cell is neutral, and the surface has no defects but those named."}, "known_errors": ["No measurement on a strained, capped, alloyed or partly covered metal was compared. Against 87 measured barriers on flat faces, mostly of metals, r²SCAN+rVV10's median error is 26% (0.08 eV), more often too high than too low, which misses our mark of 20%. Between cases that share an adatom or a substrate and differ by over 0.1 eV, it has the right order in 169 of 186 pairs, with a mean error of 47% of the mean difference. The measurements have errors too, and those of different laboratories sometimes differ severalfold. On the 67 that all three have, the median errors are 25% in r²SCAN+rVV10, 26% in PBEsol and 19% in RPBE.", "Against 26 measured adsorption energies of metal atoms, nearly all on metals, r²SCAN+rVV10's median error is 26% (0.53 eV; always guessing the measured median gives 15%), and it binds too strongly in 21. That misses our mark of 10%.", "A harder search from other starts, begun on another potential, was made for 24 random cases of this sort. It changed none of 31 barriers by over 0.03 eV, and 2 more had a value in only one of the searches. Rearranged structures are only met by chance, and it met one over 0.1 eV below the usual search's lowest in 1 of those cases. In one its lowest site was 1.6 eV (20%) higher.", "In 15 random cases on flat metals, two more layers with a finer k-mesh and more vacuum changed barriers by a mean of 0.01 eV (2% of their mean size) and at most 0.03 eV, and adsorption energies by a mean of 0.04 eV (1% or less of their mean size) and at most 0.14 eV. In 1 case the larger cell gave no barrier. In one more the two cells' lowest sites were unlike structures, 2.8 eV apart.", "In 11 random cases on flat metals, a wider cell changed barriers by a mean of 0.01 eV (3% of their mean size) and at most 0.07 eV, and adsorption energies by a mean of 0.04 eV (1% of their mean size) and at most 0.11 eV. In one more the two cells' lowest sites were unlike structures, 1.1 eV apart."], "meanings": "An adsorption energy is from the clean slab and the free atom, and is negative where the atom binds. A barrier for hopping is the highest saddle on the lowest route that was found from the adatom's lowest site to a copy of it, less that site's energy. A structure counts as rearranged, and not as a site, if an atom of the slab has left its place, or if the adatom lies over 2 Å below where it would touch the slab from above (by covalent radii).", "energies_eV": {"barrier for hopping, in the easiest direction": {"r²SCAN+rVV10": 0.546, "PBEsol": 0.536, "RPBE": 0.51}, "adsorption energy": {"r²SCAN+rVV10": -5.286, "PBEsol": -6.334, "RPBE": -4.989}}, "agreement_between_methods": ["The barrier for hopping spans 0.036 eV among these 3 methods, or 7% of their mean size.", "The adsorption energy spans 1.345 eV among these 3 methods, or 24% of their mean size.", "They agree on the sign of each energy that more than one of them gives."], "rates_per_second": {"about": "At 25, 100, 250 and 400 °C, for crossing one copy of that saddle from the site that its barrier counts from, by transition-state theory with no tunnelling or recrossing. Every method takes r²SCAN+rVV10's prefactors, which treat the adatom alone, on a held slab, as a quantum harmonic oscillator. The prefactors haven't been checked against measurements, and an error of 0.1 eV in a barrier changes a rate 49-fold at 25 °C and 5.6-fold at 400 °C.", "hopping, in the easiest direction": {"prefactor": "2.7e12, 2.7e12, 2.7e12, 2.7e12 (from vibrations of 3.5, 3.5 and 7.1 THz at the site, and 4.8 and 6.9 THz across the saddle)", "r²SCAN+rVV10": "1.6e3, 1.1e5, 1.5e7, 2.2e8", "PBEsol": "2.4e3, 1.6e5, 1.9e7, 2.6e8", "RPBE": "6.5e3, 3.5e5, 3.3e7, 4.1e8", "fastest_over_slowest": "4.1, 3.1, 2.2, 1.9"}}, "routes_in_r²SCAN+rVV10": {"barrier for hopping, in the easiest direction": "Routes of this height span the whole plane. On the corrected potential one of them has 2 moves, of 1.6 and 1.6 Å, and advances by (1.4, 2.4) Å."}, "sites_and_saddles_in_r²SCAN+rVV10": {"lowest site": {"place": "an hcp hollow (above an atom of the second layer)", "nearest_neighbours_A": "3 Ru at 2.34", "height_over_the_clean_slab's_outermost_atom_A": 1.62, "most_displaced_atom_of_the_slab": "Ru, by 0.17 Å", "adatom's_Bader_charge_e": 0.5, "adatom's_Hirshfeld_moment_muB": 0.01, "cell's_moment_muB": 1.7, "change_in_the_work_function_eV": -0.5, "atoms_around_the_adatom_A": "Mo 0.00 0.00 0.00; Ru 0.00 1.75 -1.54; Ru 1.52 -0.88 -1.54; Ru -1.52 -0.88 -1.54; Ru -2.80 1.62 -1.60; Ru 2.80 1.62 -1.60; Ru 0.00 -3.24 -1.60; Ru 0.00 0.00 -3.63"}, "saddle of the hop": {"energy_over_the_lowest_site_eV": 0.546, "place": "0.2 Å from a bridge", "nearest_neighbours_A": "2 Ru at 2.24, 1 Ru at 2.65", "height_over_the_clean_slab's_outermost_atom_A": 1.57, "most_displaced_atom_of_the_slab": "Ru, by 0.26 Å", "adatom's_Bader_charge_e": 0.48, "adatom's_Hirshfeld_moment_muB": 0.0, "change_in_the_work_function_eV": -0.45, "adatom's_rough_share_of_the_motion_along_the_path": 0.92, "atoms_around_the_adatom_A": "Mo 0.00 0.00 0.00; Ru -1.01 1.31 -1.51; Ru 0.62 -1.53 -1.51; Ru 1.92 1.10 -1.46; Ru -2.31 -1.33 -1.52; Ru -0.87 -0.51 -3.55; Ru 3.29 -1.33 -1.56; Ru 0.49 3.51 -1.56; Ru 0.49 1.88 -3.58; Ru 1.87 -0.52 -3.58; Ru -3.69 1.09 -1.57; Ru -0.90 -3.75 -1.57"}, "other site 1": {"energy_over_the_lowest_site_eV": 0.482, "place": "an fcc hollow (above no atom of the second layer)", "nearest_neighbours_A": "3 Ru at 2.32", "height_over_the_clean_slab's_outermost_atom_A": 1.58, "most_displaced_atom_of_the_slab": "Ru, by 0.20 Å", "adatom's_Bader_charge_e": 0.53, "adatom's_Hirshfeld_moment_muB": 0.0, "change_in_the_work_function_eV": -0.42, "atoms_around_the_adatom_A": "Mo 0.00 0.00 0.00; Ru 0.00 -1.78 -1.48; Ru -1.54 0.89 -1.48; Ru 1.54 0.89 -1.48; Ru -2.80 -1.62 -1.56; Ru 2.80 -1.62 -1.56; Ru 0.00 3.23 -1.56; Ru -1.37 -0.79 -3.57; Ru 1.37 -0.79 -3.57; Ru 0.00 1.58 -3.57"}}, "clean_surface": {"work_function_eV": {"r²SCAN+rVV10": 4.99, "PBEsol": 5.04, "RPBE": 4.7}, "top_layer's_d_band_centre_from_the_Fermi_level_eV": {"r²SCAN+rVV10": {"Ru": -1.47}}}, "free_atom": {"moment_muB": {"r²SCAN+rVV10": 6.0, "PBEsol": 6.0, "RPBE": 6.0}}, "run_times": ["r²SCAN+rVV10 relaxation of a bulk metal in the DFT code (2 atoms): 12 s on 8 vCPUs (AMD EPYC).", "r²SCAN+rVV10 relaxation of a clean slab (64 atoms): 934 s on 16 vCPUs (AMD EPYC).", "search for sites and paths on the learned potential PET-MAD-S v1.6.0 (65 atoms): 160 s on 8 vCPUs (Intel Xeon).", "r²SCAN+rVV10 single points that steer the search in the DFT code, 2 runs (65 atoms): 638 to 810 s each on 16 vCPUs (AMD EPYC, Intel Xeon).", "search for sites and paths on the learned potential PET-OMAD-S v1.0.0, corrected to the DFT points so far, 2 runs (65 atoms): 103 to 107 s each on 8 vCPUs (AMD EPYC, Intel Xeon).", "r²SCAN+rVV10 points that settle a minimum, and its search for lower states, in the DFT code, 2 runs (65 atoms): 4,080 to 5,324 s each on 16 vCPUs (Intel Xeon).", "r²SCAN+rVV10 points that settle a saddle, and its search for lower states, in the DFT code (65 atoms): 4,500 s on 16 vCPUs (Intel Xeon).", "r²SCAN+rVV10 single point of a clean slab, with the search for lower states, in the DFT code (64 atoms): 1,175 s on 16 vCPUs (AMD EPYC).", "r²SCAN+rVV10 states of a free atom in the DFT code (1 atoms): 25 s on 8 vCPUs (AMD EPYC).", "r²SCAN+rVV10 single points for the adatom's vibrations in the DFT code, 2 runs (65 atoms): 371 to 837 s each on 16 vCPUs (Intel Xeon).", "PBEsol relaxation of a bulk metal in the DFT code (2 atoms): 8 s on 8 vCPUs (AMD EPYC).", "PBEsol relaxation of a clean slab, 2 runs (64 atoms): 25 to 280 s each on 16 vCPUs (AMD EPYC).", "PBEsol single point of a clean slab, with the search for lower states, in the DFT code (64 atoms): 391 s on 16 vCPUs (AMD EPYC).", "PBEsol states of a free atom in the DFT code (1 atoms): 10 s on 8 vCPUs (AMD EPYC).", "PBEsol points that settle a minimum, and its search for lower states, in the DFT code (65 atoms): 423 s on 16 vCPUs (Intel Xeon).", "PBEsol points that settle a saddle, and its search for lower states, in the DFT code (65 atoms): 507 s on 16 vCPUs (AMD EPYC 9755).", "RPBE relaxation of a bulk metal in the DFT code (2 atoms): 8 s on 8 vCPUs (AMD EPYC).", "RPBE relaxation of a clean slab, 2 runs (64 atoms): 18 to 343 s each on 16 vCPUs (AMD EPYC).", "RPBE single point of a clean slab, with the search for lower states, in the DFT code (64 atoms): 341 s on 16 vCPUs (AMD EPYC).", "RPBE states of a free atom in the DFT code (1 atoms): 9 s on 8 vCPUs (AMD EPYC).", "RPBE points that settle a minimum, and its search for lower states, in the DFT code (65 atoms): 890 s on 16 vCPUs (Intel Xeon).", "RPBE points that settle a saddle, and its search for lower states, in the DFT code (65 atoms): 383 s on 16 vCPUs (Intel Xeon)."]}